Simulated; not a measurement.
{"formula": "KAlVCl6", "space_group": "P-31c", "property": "band gap", "method": {"name": "HSE06, without phonons or spin–orbit coupling", "program": "dft", "known_error": "In our tests on 44 magnetic insulators of 3d metals, HSE06 missed the measured gap, mostly an edge of absorption, by 0.7 eV on average, and was usually too wide."}, "notes": ["Whether the gap is direct is judged in the zone of the magnetic cell, which is twice as large as the crystal's primitive cell and folds its bands.", "Excitations within a partly filled d shell can absorb light far below this gap.", "The remaining notes are on the crystal's structure and ground state.", "r²SCAN+U+rVV10 can choose the wrong magnetic order, or give one to a crystal that really has none."], "values": {"band_gap_eV": 4.31, "gap_type": "indirect, but nearly direct", "least_direct_gap_eV": 4.32, "sizes_of_the_largest_moments_within_atomic_spheres_μB": {"V": 2.49}}, "structure": {"cell": {"a": 6.256, "c": 13.603}, "sites": [["K", "2b", 0, 0, 0], ["Al", "2c", "1/3", "2/3", 0.25], ["V", "2d", "2/3", "1/3", 0.25], ["Cl", "12i", 0.0183, 0.3742, 0.1509]], "relaxed_in": "r²SCAN+U+rVV10 (U = 1 eV on V)", "starting_structure": "a calculated one from the Alexandria database"}, "ground_state": {"method": "r²SCAN+U+rVV10", "program": "dft", "energy_above_hull_meV_per_atom": 46, "band_gap_eV": 3.54, "magnetic_order": "antiferromagnetic"}, "run_times": {"this_property": ["HSE06 single point with band energies (36 atoms, 6 k-points, bands at 8 k-points, spin-polarised): 4.1 min on 32 vCPUs (Intel Xeon)."]}}